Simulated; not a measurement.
{"formula": "P2H4I3", "space_group": "C2/c", "property": "Bader charges", "method": {"name": "r²SCAN+rVV10, with Bader's analysis of the density", "program": "our DFT code", "known_error": "In our tests on over 100 crystals, our DFT code's and VASP's mean charges of an element differed by 0.01 e in the median, and by about 0.3 e at most, in perchlorates, where our DFT code's match a calculation with all the electrons."}, "notes": ["A Bader charge is not an oxidation state: in a salt it's usually smaller, and in an alloy it also counts how the atoms share the space.", "Our own script averages the atoms' charges, and gives any maximum of the density on a bond between two like atoms of a non-metal or metalloid to those atoms.", "Electrons between the atoms, as in an electride, count as an atom's unless the density has a maximum there.", "The values leave out spin–orbit coupling."], "caution": "The crystal's structure or ground state is in some doubt; see the notes after the results.", "values": {"mean_charges_e": {"P": 1.18, "H": -0.49, "I": -0.13}, "mean_basin_volumes_Å3": {"P": 18.1, "H": 9.5, "I": 44.3}}, "structure": {"cell": {"a": 12.7, "b": 7.494, "c": 8.72, "beta": 91.89}, "sites": [["P", "8f", 0.1961, 0.0149, 0.1488], ["H", "8f", 0.163, 0.1309, 0.0284], ["H", "8f", 0.224, 0.1515, 0.2549], ["I", "4e", 0, 0.9464, 0.25], ["I", "8f", 0.1163, 0.4535, 0.4455]], "relaxed_in": "r²SCAN+rVV10", "starting_structure": "a calculated one from the Alexandria database"}, "ground_state": {"method": "r²SCAN+rVV10", "program": "our DFT code", "energy_above_hull_meV_per_atom": 90, "magnetic_order": "none"}, "notes_on_the_results": {"notes": ["The remaining notes are on the crystal's structure and ground state.", "The ground state's bands, in r²SCAN+rVV10, touch or overlap only slightly, and that functional can close a real gap."]}, "run_times": {"this_property": ["Our DFT code, r²SCAN+rVV10 single point with Bader charges (18 atoms, 240 k-points): 26 s on 16 vCPUs (Intel Xeon)."]}}